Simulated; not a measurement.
{"formula": "ScRuRhAl", "space_group": "Pmmm", "property": "Bader charges", "method": {"name": "r²SCAN, with Bader's analysis of the density", "program": "our DFT code", "known_error": "In our tests on over 100 crystals, our DFT code's and VASP's mean charges of an element differed by 0.01 e in the median, and by about 0.3 e at most, in perchlorates, where our DFT code's match a calculation with all the electrons."}, "notes": ["A Bader charge is not an oxidation state: in a salt it's usually smaller, and in an alloy it also counts how the atoms share the space.", "Our own script averages the atoms' charges, and gives any maximum of the density on a bond between two like atoms of a non-metal or metalloid to those atoms.", "Electrons between the atoms, as in an electride, count as an atom's unless the density has a maximum there."], "structure": {"cell": {"a": 3.138, "b": 4.332, "c": 4.333}, "sites": [["Sc", "1a", 0, 0, 0], ["Ru", "1d", 0.5, 0, 0.5], ["Rh", "1f", 0.5, 0.5, 0], ["Al", "1g", 0, 0.5, 0.5]], "relaxed_in": "r²SCAN", "starting_structure": "a calculated one from the Alexandria database"}, "values": {"mean_charges_e": {"Sc": 1.53, "Ru": -1.62, "Rh": -1.6, "Al": 1.69}, "mean_basin_volumes_Å3": {"Sc": 9.2, "Ru": 21.5, "Rh": 21.1, "Al": 7.0}}, "ground_state": {"method": "r²SCAN", "program": "our DFT code", "energy_above_hull_meV_per_atom": 12, "magnetic_order": "none"}, "run_times": {"this_property": ["Our DFT code, r²SCAN single point with Bader charges (4 atoms, 3,388 k-points): 22 s on 4 vCPUs (AMD EPYC)."]}}